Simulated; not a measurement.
{"formula": "MgScGaO4", "space_group": "Imma", "property": "point defect", "of": {"defect": "Sc on Ga's site"}, "method": {"name": "HSE06 supercell at one k-point, with the atoms held where r²SCAN left them after a search in PBEsol, and corrected for its size", "program": "VASP 6.6.1, with our DFT code for the band gap and the permittivities, and pydefect 0.10.1 for the correction"}, "notes": ["Charges from +2 to −2 were calculated, in a supercell of 84 atoms whose images lie 10.3 Å apart. There, at one mean-value k-point, away from Γ, VASP relaxed 15 defect structures with PBEsol, and then, with r²SCAN, the best at each charge that the defect held. A relaxation stops, often at its first step in the second functional, once it is predicted to gain under 4 meV more in the first or 8 meV in the second, and that gain is counted. One that runs out of steps may have up to 50 meV left. The size correction (after Kumagai and Oba) uses a static permittivity of 11.2 to 12.2 by axis.", "An electron that might trap itself beside it wasn't sought.", "The remaining notes are on the crystal's structure and ground state.", "The gap in r²SCAN is typically 20 to 30% too narrow, by our tests."], "caution": "Some of these results are doubtful; see the notes after them.", "structure": {"cell": {"a": 5.943, "b": 6.068, "c": 8.454}, "sites": [["Mg", "4c", 0.25, 0.25, 0.25], ["Sc", "4a", 0, 0, 0], ["Ga", "4e", 0, 0.25, 0.6293], ["O", "8h", 0, 0.007, 0.2468], ["O", "8i", 0.2435, 0.25, 0.0031]], "relaxed_in": "r²SCAN", "starting_structure": "a calculated one from the Alexandria database"}, "values": {"stable_charges": null, "transition_levels": null}, "ground_state": {"method": "r²SCAN", "program": "our DFT code", "energy_above_hull_meV_per_atom": 36, "magnetic_order": "none"}, "notes_on_the_results": {"notes": ["VASP then ran HSE06 on two of the defect's structures and on the perfect cell, with the atoms held. Those are the states that were stable in r²SCAN or might become so, with any other spin that lay lowest in PBEsol but that neither of the two could hold, and the hybrid hasn't tested any other charge. The valence-band top is the perfect cell's highest level, moved by r²SCAN's step from its k-point to the true top, and the gap of 4.8 eV is HSE06's by our DFT code.", "Its levels in HSE06 aren't settled, since the study in r²SCAN, with self-interaction taken out, traps a hole on it, and the hybrid binds it less than that study does, and by under 0.6 eV if at all, on a structure from that study.", "Counting from the valence-band top, the study from r²SCAN's energies, in the same gap, has (+1/0) at 0.42 eV. That study's energy at a charge of +1 isn't plain r²SCAN's, whose self-interaction tends to spread a carrier. The trapped hole's energy is taken from its orbital, as calculated in the same structure without that carrier. Not all of that study's levels are settled.", "These further numbers aren't settled. By HSE06's own states, at +1 and 0, (+1/0) lies 0.01 eV above the valence-band top."], "on_the_method": {"known_error": "This sort of defect wasn't checked systematically, but donors' levels deeper than 0.1 eV were 0.3 eV from measured ones on average, and anion vacancies' 0.5 eV."}}, "run_times": {"this_property": ["Our DFT code, r²SCAN single point (14 atoms, 4×4×4 k-mesh): 8 s on 4 vCPUs (Intel Xeon).", "Our DFT code, HSE06 single point with band energies (14 atoms, 45 k-points, bands at 2 k-points): 18 s on 16 vCPUs (AMD EPYC).", "Our DFT code, r²SCAN single point with band energies (14 atoms, 5×5×5 k-mesh, bands at 4 k-points): 10 s on 4 vCPUs (Intel Xeon).", "Our DFT code, r²SCAN DFPT Γ-point phonons, permittivity and Born charges with their ground state (14 atoms, 4×4×4 k-mesh, further k-points of its own for the field's response): 21 s on 16 vCPUs (AMD EPYC).", "pydefect, finite-size charge corrections, 16 runs: 1 to 3 s each on 4 vCPUs (AMD EPYC), summing to 30 s.", "Its runs, timed or not, include those on the perfect crystal, and the semilocal search for the defect's structures."]}}